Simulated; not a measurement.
{"formula": "CaPdP2O7", "space_group": "Imma", "property": "point defect", "of": {"defect": "Y on Ca's site"}, "method": {"name": "r²SCAN supercell at one k-point, searched from several starting structures in PBEsol, corrected for its size, and set against HSE06's band edges", "program": "VASP 6.6.1, with our DFT code for the band edges and the permittivity, and pydefect 0.10.1 for the correction"}, "notes": ["Charges from +1 to −1 were calculated, in a supercell of 110 atoms whose images lie 11.5 Å apart. There, at one mean-value k-point, away from Γ, VASP relaxed ten defect structures with PBEsol, and then, with r²SCAN, the best at each charge that the defect held. A relaxation stops, often at its first step in the second functional, once it is predicted to gain under 4 meV more in the first or 8 meV in the second, and that gain is counted. One that runs out of steps may have up to 50 meV left. The size correction (after Kumagai and Oba) uses a static permittivity of 6.6 to 15.7 by axis.", "O₂ is taken as no richer than at 1000 K and 1 bar, and all else is at 0 K."], "caution": "Some of these results are doubtful; see the notes after them.", "structure": {"cell": {"a": 5.873, "b": 12.963, "c": 7.26}, "sites": [["Ca", "4a", 0, 0, 0], ["Pd", "4c", 0.25, 0.25, 0.25], ["P", "8h", 0, 0.1398, 0.5616], ["O", "4e", 0, 0.25, 0.6632], ["O", "8h", 0, 0.0574, 0.7031], ["O", "16j", 0.2192, 0.1374, 0.4434]], "relaxed_in": "r²SCAN", "starting_structure": "a calculated one from the Materials Cloud three-dimensional crystals database, as copied in the data set Massive Atomic Diversity"}, "values": {"host_band_gap_eV": 2.37, "stable_charges": [1, 0], "transition_levels": [{"charges": "+1/0", "above_valence_band_eV": 2.09, "below_conduction_band_eV": 0.28}], "formation_energy_with_fermi_level_at_valence_band_top_eV": {"+1": 0.01, "0": 2.1}, "formation_energy_with_fermi_level_in_mid_gap_eV": 1.2, "growth_for_these_energies": {"favours_the_defect": "most", "chemical_potentials_from_elements_at_0_K_eV": {"Y": -10.18, "Ca": -7.73}, "in_equilibrium_with": ["elemental Pd", "solid PdO from the Materials Project", "solid YP₃O₉ from the Materials Project", "solid YPO₄ from the Materials Project"]}, "unpaired_electrons": {"+1": 0, "0": 1}}, "ground_state": {"method": "r²SCAN", "program": "our DFT code", "energy_above_hull_meV_per_atom": 0, "magnetic_order": "none"}, "notes_on_the_results": {"notes": ["Aligned by the mean electrostatic potential, HSE06's valence-band top lies 0.99 eV below r²SCAN's, and its conduction-band bottom 0.66 eV above r²SCAN's, whose gap is 0.72 eV with the supercell's settings. Unless it is said below, a deep level stays put while those edges move, so its depth changes by that edge's shift.", "At a charge of 0 the electron has a wide orbital made of the band's own states, so that electron's energy is counted from the conduction-band bottom, and moves with it from r²SCAN to HSE06.", "At a charge of +1, it has 6 O at 2.23 to 2.38 Å, where Ca had 6 O at 2.28 to 2.46 Å. At a charge of 0, with one unpaired electron and 59% of the atoms' spin on four Pd, it has 6 O at 2.22 to 2.37 Å, where Ca had 6 O at 2.28 to 2.46 Å.", "The following capture's numbers are only for information, and aren't settled, since a carrier has a wide orbital, which so small a cell confines. At a charge of 0 the defect can capture a hole from the valence-band top, which frees 2.09 eV. The atoms then move, by 0.8 amu^½ Å in mass-weighted distance, and give 0.37 eV to phonons, so the emission peaks at 1.72 eV. Of that relaxation, 0.25 eV is the correction for the cell's size, mostly for the ions' polarisation beyond it. The motion and its forces are only those within the cell. By the forces that set off that motion, the phonons' mean energy is 75 meV, and so the Huang–Rhys factor is 4.9. That makes the band 0.39 eV wide at half its height in the cold, and 0.41 eV at 300 K. The two states' parabolas cross 2.0 eV up, which is the classical barrier to capture without light. Any error in HSE06's gap passes into these energies.", "This method has missed carriers that trap themselves on low-spin Co in its oxides, so it may miss one on Pd here, and a level near a band edge may in truth be deeper. Not every starting structure settled in the search for a distortion that traps an electron at a charge of +1, so a lower state at a charge of 0 may have been missed. At a charge of −1 the extra electrons spread widely from each of the search's usual starting structures that settled in PBEsol, whose conduction band lies too low. So four distorted starting structures were relaxed again at a k-point where that band lies 0.10 eV higher. None gave a settled structure with those electrons localised in the gap. A DX centre isn't ruled out.", "These further numbers aren't settled. At a charge of 0 the search for a trapped electron found one that is bound by 0.03 eV, but its level reached the gap's other edge, where this method can't follow it. The distortion that traps the electron costs 1.31 eV, so that its light would peak at 1.03 eV.", "Only the nearest neighbours are listed, so longer bonds may be left out. Where Y has a partly filled d shell, its levels are less sure, since r²SCAN misplaces such a shell.", "The remaining notes are on the crystal's structure and ground state.", "In our tests on compounds of Rh, Ir, Pd, Pt or Au with oxygen or a halogen, so narrow a gap in r²SCAN was typically 45 to 65% narrower than HSE06's, which may itself be too wide."], "on_the_method": {"known_error": "Twenty donors' levels were 0.15 eV from measured ones on average, but the seven deeper than 0.1 eV were 0.4 off and the worst 1.4; formation energies were 0.5 eV off for Schottky and Frenkel pairs, nearly all in halides, and a like calculation of neutral oxygen vacancies was 0.8 eV off."}}, "run_times": {"this_property": ["Our DFT code, r²SCAN single point (22 atoms, 32 k-points): 9 s on 4 vCPUs (AMD EPYC).", "Our DFT code, HSE06 single point with band energies (22 atoms, 75 k-points, bands at 2 k-points): 2.6 min on 16 vCPUs (AMD EPYC).", "Our DFT code, r²SCAN single point with band energies (22 atoms, 75 k-points, bands at 4 k-points): 14 s on 4 vCPUs (AMD EPYC).", "Our DFT code, r²SCAN DFPT Γ-point phonons, permittivity and Born charges with their ground state (22 atoms, 135 k-points, further k-points of its own for the field's response): 3.1 min on 16 vCPUs (AMD EPYC).", "pydefect, finite-size charge corrections, 14 runs: 2 to 4 s each on 4 vCPUs, summing to 39 s.", "Its runs, timed or not, include those on the perfect crystal, and any on an element, but not those behind its hull of competing phases."]}}